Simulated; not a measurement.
{"formula": "V3OF11", "space_group": "P-1", "property": "refractive index and optical absorption", "method": {"name": "r²SCAN+U+rVV10 by independent particles, moved to HSE06's gap, without excitons, local fields, phonons or spin–orbit coupling", "program": "dft", "known_error": "We have no test on magnets, and in our tests on 54 other crystals with direct gaps over 1.2 eV, it missed the refractive index measured below the gap by 3% on average."}, "notes": ["In a magnet one shift for all transitions is crude, and those within an ion's own shell, which colour many such crystals, are missing. Local fields would lower the index and the absorption most for light polarised perpendicular to its layers. In our tests on four layered semiconductors, that index less the one within the layers was 0.2 to 0.6 too high, so a large birefringence may be half the real one, and a small one many times too small or of the wrong sign.", "The onsets share the error of HSE06's gap. In our tests on seven magnetic oxides of Ti or V, HSE06's gap was 0.9 to 2.2 eV wider than the measured one.", "Coordinates of k are in the reciprocal axes of the conventional cell.", "The remaining notes are on the crystal's structure and ground state.", "In our tests on five chlorides and bromides, the gap in r²SCAN with a U was up to 1.5 eV too narrow. We have tested no fluoride, whose gap may be several eV too narrow.", "r²SCAN+U+rVV10 can choose the wrong magnetic order, or give one to a crystal that really has none.", "A U can give moments to a compound with one d electron that really has none, as it does the metal SrVO₃, and VO₂, whose ions really pair."], "caution": "Some of these results are doubtful; see the notes after them.", "structure": {"cell": {"a": 4.958, "b": 5.349, "c": 13.878, "alpha": 81.51, "beta": 89.98, "gamma": 89.57}, "sites": [["V", "1a", 0, 0, 0], ["V", "1e", 0.5, 0.5, 0], ["V", "2i", 0.0217, 0.6932, 0.6689], ["V", "2i", 0.464, 0.7766, 0.3378], ["O", "2i", 0.299, 0.5201, 0.3671], ["F", "2i", 0.12, 0.0193, 0.8822], ["F", "2i", 0.1241, 0.3568, 0.2169], ["F", "2i", 0.1157, 0.6887, 0.5491], ["F", "2i", 0.1807, -0.0004, 0.3672], ["F", "2i", 0.1901, 0.6849, 0.0352], ["F", "2i", 0.2157, 0.3697, 0.702], ["F", "2i", 0.3097, 0.186, 0.0334], ["F", "2i", 0.3164, 0.8627, 0.7017], ["F", "2i", 0.378, 0.8632, 0.2165], ["F", "2i", 0.3806, 0.1832, 0.5534], ["F", "2i", 0.378, 0.5235, 0.8823]], "relaxed_in": "r²SCAN+U+rVV10 (U = 1 eV on V)", "starting_structure": "a calculated one from the Materials Project"}, "values": {"refractive_index_at_long_wavelengths": 1.76, "electronic_permittivity": 3.09, "refractive_index_at_589_nm": 1.8, "refractive_index_at_589_nm_by_polarisation": {"at 43° from a": 1.66, "at 42° from b": 1.83, "nearly perpendicular to the ab plane": 1.89}, "birefringence_at_long_wavelengths": 0.214, "birefringence_at_589_nm": 0.227, "abbe_number": 25, "onset_of_direct_absorption_at_1_per_μm_eV": 3.59, "onset_above_band_gap_eV": 0.05, "onset_of_direct_absorption_at_10_per_μm_eV": 4.12, "direct_absorption_at_589_nm_per_μm": 0, "efficiency_of_an_ideal_solar_cell_0.5_μm_thick_by_direct_absorption_percent": 0.9}, "ground_state": {"method": "r²SCAN+U+rVV10", "program": "dft", "energy_above_hull_meV_per_atom": 13, "magnetic_order": "ferrimagnetic", "kind_of_order_is_decided_in_this_method": false}, "notes_on_the_results": {"notes": ["Every transition is moved up by 1.72 eV, which makes the least direct gap 3.55 eV, as in HSE06. That is also its band gap, to within 0.02 eV.", "The transition across r²SCAN+U+rVV10's least direct gap, at a point near k = (0.36, 0.4, 0.56), is forbidden or nearly so: its Kane energy 2|p|²/m is under 0.01 eV. The first transition at that point whose mean Kane energy is 1 eV or more lies 2.88 eV higher.", "Some polarisation reaches 1 per μm at 3.57 eV, but from 4.99 to 5.20 eV none does, and only at 5.53 eV do they all. The first polarisation lies at 12° from b and the last nearly perpendicular to the ab plane, 86° apart. In between, the strongest absorption falls back to 0.02 per μm, at 4.52 eV.", "Up to 11 eV, the mean ε₂, smoothed by 0.1 eV, has peaks of 0.71 at 4.1 eV, 0.19 at 4.8 eV, 6.7 at 6.5 eV and 3.5 at 10.5 eV.", "A weaker band lies below the main absorption, and the onset at 1 per μm may be either's.", "The remaining notes are on the crystal's structure and ground state.", "Another structure of this formula, one from the Materials Project in space group Pc, lies 7 meV per atom below the crystal.", "The magnetic order is undecided, since the lowest states are too close to rank with confidence."]}, "run_times": {"this_property": ["HSE06 single point with band energies (30 atoms, 24 k-points, bands at 6 k-points, spin-polarised): 91 s on 16 vCPUs (AMD EPYC).", "r²SCAN+U+rVV10 single point with independent-particle optics (30 atoms, 112 k-points, 235 bands, k·p interpolation between the k-points, spin-polarised): 2.3 min on 16 vCPUs (AMD EPYC).", "r²SCAN+U+rVV10 single point with independent-particle optics (30 atoms, 112 k-points, 1 k-point for the optics, 72 empty bands, spin-polarised): 2.4 min on 16 vCPUs (Intel Xeon).", "Together these used 99 vCPU-minutes."]}}